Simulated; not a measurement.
{"formula": "AgCuS", "space_group": "Pnma", "property": "spontaneous polarisation and its reversal", "method": {"name": "the symmetry of the structure as r²SCAN relaxed it, within 0.03 Å", "program": "dft", "known_error": "A shallow polar well can be lost in this method, as that of SbSI, a real ferroelectric, was in our tests."}, "notes": ["The remaining notes are on the crystal's structure and ground state.", "A measured crystal that otherwise matches it is reported with a distortion to a lower symmetry, which the calculated one lacks.", "r²SCAN puts Cu's and Ag's filled d levels too high, so such a compound's gap is typically 0.6 to 1.1 eV too narrow, and can close."], "structure": {"cell": {"a": 8.156, "b": 3.98, "c": 6.577}, "sites": [["Ag", "4c", 0.0127, 0.25, 0.1787], ["Cu", "4c", 0.2401, 0.25, 0.8015], ["S", "4c", 0.2268, 0.25, 0.4519]], "relaxed_in": "r²SCAN", "starting_structure": "a measured one from the Crystallography Open Database"}, "values": {"spontaneous_polarisation_μC_per_cm2": 0}, "ground_state": {"method": "r²SCAN", "program": "dft", "energy_above_hull_meV_per_atom": 17, "magnetic_order": "none"}, "notes_on_the_results": {"notes": ["The polar starting structure relaxes into one that isn't polar, and so has nothing to reverse.", "The remaining notes are on the crystal's structure and ground state.", "The crystal's relaxation began in space group Pmc2_1 with 12 atoms in the primitive cell, and ended within 0.03 Å of the higher symmetry of space group Pnma."]}}